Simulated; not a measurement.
{"formula": "CdIn2SnBr6", "space_group": "P4mm", "property": "spin–orbit splittings at the band edges", "method": {"name": "r²SCAN with spin–orbit coupling", "program": "dft", "known_error": "In our tests on 11 semiconductors with no atom heavier than tellurium, r²SCAN's split-off energies were typically 5% under the measured ones (in Carrier and Wei, arXiv:cond-mat/0403409), while its gaps are usually too narrow, and its spin splittings have had only one test against measurement (Sakano et al., arXiv:1205.3005)."}, "notes": ["The bands, and so the gap, were made self-consistent with spin–orbit coupling, with no atom moved.", "The remaining notes are on the crystal's structure and ground state.", "The gap of a halide in r²SCAN+rVV10 is typically 25 to 35% too narrow, by our tests."], "caution": "The crystal's structure or ground state is in some doubt; see the notes after the results.", "structure": {"cell": {"a": 7.803, "c": 5.845}, "sites": [["Cd", "1a", 0, 0, 0], ["In", "2c", 0.5, 0, 0.4191], ["Sn", "1b", 0.5, 0.5, 0.0197], ["Br", "1a", 0, 0, 0.5559], ["Br", "1b", 0.5, 0.5, 0.5516], ["Br", "4d", 0.241, 0.241, 0.1015]], "relaxed_in": "r²SCAN+rVV10", "starting_structure": "a calculated one from the Alexandria database"}, "values": {"r²SCAN_gap_without_the_coupling_eV": 1.3, "r²SCAN_gap_with_the_coupling_eV": 1.28, "valence_top_at": "A", "conduction_bottom_at": "X", "valence_spin_splitting_meV": 0, "valence_spin_splitting_coefficient_α_eV_Å": 0.11, "conduction_spin_splitting_meV": 0, "conduction_spin_splitting_coefficient_α_eV_Å": 0.07}, "ground_state": {"method": "r²SCAN+rVV10", "program": "dft", "energy_above_hull_meV_per_atom": 99, "magnetic_order": "none"}, "notes_on_the_results": {"notes": ["Without the coupling, neither edge is a threefold level that lies clear of the other bands, so no split-off energy is given.", "Spins at the valence edge: the band's two branches lie within 1 meV of each other. Near A they part by 2αk, with a linear coefficient α of 0.11 eV Å across [0 0 1] and next to nothing along it. The spins circle round the point at right angles to k, in Rashba's pattern. Their component along any one axis makes up at most 50% of their squared length, with each direction of k weighted by its splitting squared. Rashba's pattern makes up 100% of the spins' squared length, with the same weights.", "Spins at the conduction edge: the band's two branches lie within 1 meV of each other. Near X they part by 2αk, with a linear coefficient α of 0.07 eV Å along [0 1 0], under 0.05 along [1 0 0], and next to nothing at right angles to both. The spins circle round the point at right angles to k, in Rashba's pattern. Their component along any one axis makes up at most 83% of their squared length, with each direction of k weighted by its splitting squared. The points that are equivalent to it, or nearly, have other axes, and over them all the share is 50%. Rashba's pattern makes up 88% of the spins' squared length, with the same weights.", "The remaining notes are on the crystal's structure and ground state.", "The crystal's strongest bonds, judged by their lengths, formed layers before its relaxation, and now form a three-dimensional network."]}, "run_times": {"this_property": ["r²SCAN single point, 2 runs (10 atoms): 8 s (24 k-points) and 42 s (175 k-points) on 4 vCPUs (Intel Xeon).", "r²SCAN single point with band energies, 2 runs (10 atoms, 24 k-points): 22 s (bands at 16 k-points) and 34 s (bands at 40 k-points) on 4 vCPUs (Intel Xeon).", "r²SCAN+SOC single point with band energies (10 atoms, 24 k-points, with a search for the band edges over many further k-points): 49 s on 16 vCPUs (Intel Xeon).", "Together these used 20 vCPU-minutes."]}}